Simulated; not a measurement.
{"title": "Ge (adatom) + Si (top layer) → Ge (top layer) + Si (adatom), on Si(001)-2×1, strained by +1.5% in its plane, with its path", "sort": "an adatom's exchange into the top layer", "process": "epitaxy on Si from the vapour, or its doping, pretreatment or contamination", "equation": "Ge (adatom) + Si (top layer) → Ge (top layer) + Si (adatom)", "surface": "Si(001)-2×1, strained by +1.5% in its plane: rows of dimers, eight to a cell. It is clean. Before the step it holds one adatom, in the lowest place that was found outside the top layer. The displaced atom ends wherever the lowest path that was found leaves it, which needn't be its own lowest place.", "series": [{"series": "an adatom's exchange into the top layer, as the strain changes (dopant: Ge; crystal: Si; face: (001)-2×1; cover: none)", "what_changes": "the strain", "here": "strained by +1.5% in its plane"}, {"series": "an adatom's exchange into the top layer, as the dopant changes (crystal: Si; face: (001)-2×1; cover: none; strain: strained by +1.5% in its plane)", "what_changes": "the dopant", "here": "Ge"}], "method": {"slab": "The slab has 7 atomic layers, and was built, before its strain, at the bulk's r²SCAN+rVV10 lattice constants. Its lowest two layers are held, as is the underside's ending of H. The top's reconstruction and cover were chosen, and weren't tested against others. For this record DFT relaxed all but the 64 held atoms of the slab's 145 (GeSi₁₁₂H₃₂), in a periodic cell of 15.61 by 15.61 Å at 90° (2.44 nm²) that is 22.5 Å high.", "dft": "Plane-wave PAW DFT in our DFT code, with a cutoff of 510 eV (around which the plane waves fade out), the single k-point (0.25, 0.25), Gaussian smearing of 0.02 eV and a dipole correction. Structures were converged on r²SCAN+rVV10's own forces, to 0.03 eV/Å unless a doubt says otherwise, by our optimiser, in which a learned potential only chooses the next point. Each energy is then a single point with a search for lower electronic states, magnetic ones included. The values in HSE06-D3(BJ), rev-vdW-DF2 and RPBE are such single points on r²SCAN+rVV10's structures, and not those methods' own minima or saddles. RPBE has no dispersion term, so can put a state that dispersion binds, as it does a large adsorbed molecule, far too high.", "search": "Paths were searched with the potential PET-MAD (PET-MAD-S 1.6, learned from r²SCAN without spin), with D3(BJ) added. It relaxed 32 chains of images to 8 given ends, and found 31 paths, repeats included. 7 of the lowest paths were then tried in DFT. The record gives one that runs downhill from the gas if there is one, and otherwise the lowest, preferring those without side reactions. Each saddle has a negative curvature in DFT, and was followed down on both sides. A lower path, or another reaction altogether, may exist. For the product, DFT also began from a like step's form, with this step's elements put in and relaxed on a learned potential.", "zero_point_terms": "They are harmonic, from the vibrations of 6 atoms at and around the reacting bonds, with all the others held. Each is for r²SCAN+rVV10's own states, and needn't suit a method whose value is between others.", "warnings": "The optimiser's points go through the program's interface for dynamics, which can warn of a trajectory's energy whenever the search jumps to an unrelated structure. A real change of electronic state at a given structure shows against its single point, and is then listed as a doubt."}, "known_errors": ["This sort of step hasn't been checked against measurements. Where 17 of our saddles' energies from the gas were set against experiments, mostly for small molecules on silicon and metals, r²SCAN+rVV10 was off by 0.38 eV on average (70% of their mean size), and too low in 16. On the same structures the error was 0.30 eV (55%) in rev-vdW-DF2, 0.28 eV (51%) in RPBE.", "In 94 random steps of this kind, a second search with two to four times the tries found a path more than 0.1 eV lower, or one with no barrier, in 6, where barriers averaged 1.0 eV. Six slower ones hadn't ended, and neither search can find a mechanism that wasn't among its routes.", "On our structures, mostly of non-metals, VASP's single points repeated 133 of r²SCAN+rVV10's barriers to 0.008 eV on average (1% of their mean size), and 159 reaction energies to 0.012 eV (1%). A finer k-mesh moved such values by under 0.01 eV on average (under 1%), and by 0.17 eV at most.", "Energies are electronic ones, extrapolated to no smearing, with no zero-point, thermal or entropy terms and no spin–orbit coupling. They hold for this slab and coverage, and the slab's size wasn't varied for this case."], "doubts": ["Some of these results are doubtful; see the notes after them."], "reacting_bonds": {"site_and_mechanism": "the Ge adatom takes a top Si atom's place, and pushes it out onto the surface"}, "outcome": "5 saddles were found on the path.", "values": [{"quantity": "barrier", "definition": "The energy of saddle 2 less that of the surface before the step. It's the path's largest rise from a minimum to a later saddle.", "eV": {"r²SCAN+rVV10": 1.21, "HSE06-D3(BJ)": 1.33, "rev-vdW-DF2": 1.17, "RPBE": 1.25}, "agreement": "The slab's 3 methods with dispersion span 0.16 eV, or 13% of r²SCAN+rVV10's value.", "zero_point_term_to_add_eV": {"r²SCAN+rVV10": -0.03}}, {"quantity": "reverse barrier", "definition": "The energy of saddle 2 less that of the path's end. It's the largest such rise on the way back from the path's end.", "eV": {"r²SCAN+rVV10": 1.07, "HSE06-D3(BJ)": 1.15, "rev-vdW-DF2": 0.78, "RPBE": 0.84}, "agreement": "The slab's 3 methods with dispersion span 0.37 eV, or 35% of r²SCAN+rVV10's value.", "zero_point_term_to_add_eV": {"r²SCAN+rVV10": -0.02}}, {"quantity": "reaction energy"}, {"quantity": "reaction energy to the lowest product found"}], "rate_constants": {"about": "log₁₀ of rates in s⁻¹ over one saddle at one site, by harmonic transition-state theory. Each takes its method's energies, and r²SCAN+rVV10's quantum vibrations of the atoms that the zero-point terms cover, with those under 50 cm⁻¹ raised to that. The spread is that of the methods with dispersion. It isn't the whole error, since tunnelling, other paths, anharmonic motion and the other atoms' entropy are left out. None is given where a barrier is too low for the theory, or from a molecule that the method binds by under 3kT. They haven't been checked against measurements, and aren't rates of growth or etching.", "tables": [{"of": "From the surface before the step over saddle 2.", "rates": [{"celsius": 400, "log10_per_second": {"r²SCAN+rVV10": 4.0, "HSE06-D3(BJ)": 3.2, "rev-vdW-DF2": 4.4, "RPBE": 3.7}, "spread_in_decades": 1.2}, {"celsius": 600, "log10_per_second": {"r²SCAN+rVV10": 6.1, "HSE06-D3(BJ)": 5.4, "rev-vdW-DF2": 6.3, "RPBE": 5.9}, "spread_in_decades": 0.9}, {"celsius": 800, "log10_per_second": {"r²SCAN+rVV10": 7.4, "HSE06-D3(BJ)": 6.9, "rev-vdW-DF2": 7.6, "RPBE": 7.2}, "spread_in_decades": 0.7}, {"celsius": 1000, "log10_per_second": {"r²SCAN+rVV10": 8.3, "HSE06-D3(BJ)": 7.8, "rev-vdW-DF2": 8.5, "RPBE": 8.1}, "spread_in_decades": 0.7}]}, {"of": "Backwards from the path's end over saddle 2.", "rates": [{"celsius": 400, "log10_per_second": {"r²SCAN+rVV10": 5.2, "HSE06-D3(BJ)": 4.6, "rev-vdW-DF2": 7.3, "RPBE": 6.8}, "spread_in_decades": 2.7}, {"celsius": 600, "log10_per_second": {"r²SCAN+rVV10": 7.0, "HSE06-D3(BJ)": 6.5, "rev-vdW-DF2": 8.7, "RPBE": 8.3}, "spread_in_decades": 2.2}, {"celsius": 800, "log10_per_second": {"r²SCAN+rVV10": 8.1, "HSE06-D3(BJ)": 7.8, "rev-vdW-DF2": 9.5, "RPBE": 9.2}, "spread_in_decades": 1.7}, {"celsius": 1000, "log10_per_second": {"r²SCAN+rVV10": 8.9, "HSE06-D3(BJ)": 8.6, "rev-vdW-DF2": 10.1, "RPBE": 9.8}, "spread_in_decades": 1.5}]}]}, "notes": ["Where two minima follow each other on the path, the saddle between them wasn't located. They can differ in conformation or in bonding.", "HSE06-D3(BJ)'s values are less sure, since the program warned of the surface before the step, saddle 1, saddle 2, saddle 3, saddle 4, saddle 5 and the path's end (dispersion reference change, gap may close)."], "states": {"about": "All of these are r²SCAN+rVV10's, unless a key names another method. An atom's number is its place in the cell, and a bonded neighbour is any atom within about 1.3 times the sum of the covalent radii, which at a saddle can be a mere contact. Energies count from the surface before the step, with any arriving gas far away. An imaginary wavenumber is from DFT's curvature along a direction that the optimiser's model gave, so its size is a lower limit. Bader's charges are left out where their basins were doubtful, and on a slab with covalent bonds between like atoms, where their signs can mislead. Löwdin's are on another scale, and are too positive by the electrons that their orbitals miss, as their mean shows. Atoms' moments are Hirshfeld's. A slab's gap and edges are those of the whole thin slab at its k-points, surface states and underside included, so they aren't the material's own. Those points omit Γ, so they can overstate even the slab's gap, and serve only to compare states. The dipole is the whole cell's, and is positive where its positive end is on top.", "in_order": [{"state": "the surface before the step", "is": "a minimum", "energy_eV": 0.0, "bonded_neighbours_Å": {"Ge145": "Si16 2.45, Si12 2.48, Si28 2.51", "Si12": "Si11 2.36, Si24 2.40, Si28 2.42, Ge145 2.48"}, "loewdin_charges_e": {"Ge145": 0.0, "Si12": 0.04, "mean of all atoms": 0.04}, "gap_eV": {"r²SCAN+rVV10": 0.36, "HSE06-D3(BJ)": 0.69}, "band_edges_from_the_vacuum_eV": {"r²SCAN+rVV10": {"highest_filled": -5.13, "lowest_empty": -4.77}, "HSE06-D3(BJ)": {"highest_filled": -5.25, "lowest_empty": -4.57}}, "dipole_e_Å": -0.28}, {"state": "the path's start", "is": "a minimum", "energy_eV": 0.0}, {"state": "intermediate 1", "is": "a minimum", "energy_eV": 0.0}, {"state": "saddle 1", "is": "a saddle", "energy_eV": 0.51, "imaginary_wavenumber_per_cm": 61, "bonded_neighbours_Å": {"Ge145": "Si12 2.46, Si16 2.56, Si28 2.83, Si11 2.92", "Si12": "Si28 2.30, Si24 2.31, Si11 2.38, Ge145 2.46"}, "loewdin_charges_e": {"Ge145": 0.1, "Si12": 0.12, "mean of all atoms": 0.04}, "moments_muB": {"cell": 0.0, "Si15": 0.41, "Ge145": -0.14, "Si7": -0.12}, "gap_eV": {"r²SCAN+rVV10": 0.09, "HSE06-D3(BJ)": 0.32}, "dipole_e_Å": -0.22, "other_bonds_since_the_reactants": "Si11–Ge145 formed"}, {"state": "intermediate 2", "is": "a minimum", "energy_eV": 0.26, "other_bonds_since_the_reactants": "Si11–Ge145 formed, and Si16–Ge145 and Si28–Ge145 parted"}, {"state": "saddle 2", "is": "a saddle", "energy_eV": 1.21, "imaginary_wavenumber_per_cm": 64, "bonded_neighbours_Å": {"Ge145": "Si12 2.35, Si11 2.47, Si16 2.66, Si28 2.69", "Si12": "Ge145 2.35, Si24 2.39, Si28 2.42"}, "loewdin_charges_e": {"Ge145": 0.09, "Si12": -0.04, "mean of all atoms": 0.04}, "moments_muB": {"cell": 0.0, "Si11": -0.36, "Si4": 0.24, "Si12": -0.17, "Si16": 0.14}, "gap_eV": {"r²SCAN+rVV10": 0.2, "HSE06-D3(BJ)": 0.41}, "dipole_e_Å": -0.24, "other_bonds_since_the_reactants": "Si11–Ge145 formed, and Si11–Si12 parted"}, {"state": "intermediate 3", "is": "a minimum", "energy_eV": 0.75, "other_bonds_since_the_reactants": "Si11–Ge145 and Si24–Ge145 formed, and Si11–Si12 and Si16–Ge145 parted"}, {"state": "saddle 3", "is": "a saddle", "energy_eV": 0.98, "imaginary_wavenumber_per_cm": 104, "bonded_neighbours_Å": {"Ge145": "Si12 2.25, Si11 2.39, Si24 2.55, Si28 2.83", "Si12": "Ge145 2.25, Si28 2.45"}, "loewdin_charges_e": {"Ge145": 0.11, "Si12": 0.14, "mean of all atoms": 0.04}, "gap_eV": {"r²SCAN+rVV10": 0.51, "HSE06-D3(BJ)": 0.88}, "dipole_e_Å": -0.31, "other_bonds_since_the_reactants": "Si11–Ge145 and Si24–Ge145 formed, and Si11–Si12, Si12–Si24 and Si16–Ge145 parted"}, {"state": "intermediate 4", "is": "a minimum", "energy_eV": 0.14, "other_bonds_since_the_reactants": "Si11–Ge145, Si12–Si16 and Si24–Ge145 formed, and Si11–Si12, Si12–Si24 and Si16–Ge145 parted"}, {"state": "saddle 4", "is": "a saddle", "energy_eV": 0.2, "imaginary_wavenumber_per_cm": 118, "bonded_neighbours_Å": {"Ge145": "Si12 2.43, Si11 2.44, Si24 2.47, Si28 2.52", "Si12": "Si16 2.37, Si28 2.42, Ge145 2.43"}, "loewdin_charges_e": {"Ge145": -0.02, "Si12": 0.04, "mean of all atoms": 0.04}, "moments_muB": {"cell": 0.0, "Si11": -0.54, "Si15": 0.53, "Si4": 0.24, "Si3": -0.18}, "gap_eV": {"r²SCAN+rVV10": 0.36, "HSE06-D3(BJ)": 0.67}, "dipole_e_Å": -0.22, "other_bonds_since_the_reactants": "Si11–Ge145, Si12–Si16 and Si24–Ge145 formed, and Si11–Si12, Si12–Si24 and Si16–Ge145 parted"}, {"state": "intermediate 5", "is": "a minimum", "energy_eV": 0.19, "other_bonds_since_the_reactants": "Si11–Ge145, Si12–Si16 and Si24–Ge145 formed, and Si11–Si12, Si12–Si24 and Si16–Ge145 parted"}, {"state": "saddle 5", "is": "a saddle", "energy_eV": 0.2, "imaginary_wavenumber_per_cm": 120, "bonded_neighbours_Å": {"Ge145": "Si12 2.43, Si11 2.44, Si24 2.47, Si28 2.52", "Si12": "Si16 2.37, Si28 2.42, Ge145 2.43"}, "loewdin_charges_e": {"Ge145": -0.02, "Si12": 0.04, "mean of all atoms": 0.04}, "moments_muB": {"cell": 0.0, "Si15": 0.54, "Si11": -0.53, "Si8": -0.24, "Si7": 0.18}, "gap_eV": {"r²SCAN+rVV10": 0.36, "HSE06-D3(BJ)": 0.67}, "dipole_e_Å": -0.22, "other_bonds_since_the_reactants": "Si11–Ge145, Si12–Si16 and Si24–Ge145 formed, and Si11–Si12, Si12–Si24 and Si16–Ge145 parted"}, {"state": "the path's end", "is": "a minimum", "energy_eV": 0.15, "bonded_neighbours_Å": {"Ge145": "Si12 2.43, Si11 2.44, Si24 2.47, Si28 2.53", "Si12": "Si16 2.38, Si28 2.41, Ge145 2.43"}, "loewdin_charges_e": {"Ge145": -0.01, "Si12": 0.04, "mean of all atoms": 0.04}, "moments_muB": {"cell": 0.0, "Si15": 0.54, "Si11": -0.54}, "gap_eV": {"r²SCAN+rVV10": 0.42, "HSE06-D3(BJ)": 0.76}, "dipole_e_Å": -0.24, "other_bonds_since_the_reactants": "Si11–Ge145, Si12–Si16 and Si24–Ge145 formed, and Si11–Si12, Si12–Si24 and Si16–Ge145 parted"}]}, "structures": {"about": "Positions in Å of the reacting groups and the atoms that hold them, with the vacuum along +z. The slab is periodic in its plane, so two bonded atoms may be printed a cell apart. The minima and saddles are r²SCAN+rVV10's.", "the path's start": "Si11 8.64 7.86 14.41; Si12 10.94 7.96 14.91; Si16 10.78 11.56 14.87; Si24 11.64 5.96 13.77; Si28 11.66 9.76 13.47; Ge145 12.18 9.85 15.93", "saddle 1": "Si11 8.61 8.01 15.07; Si12 10.87 7.76 14.36; Si16 10.70 11.54 14.74; Si24 11.63 5.68 13.69; Si28 11.60 9.75 13.45; Ge145 10.91 9.43 16.18", "saddle 2": "Si11 8.15 8.06 15.13; Si12 12.22 7.85 14.97; Si16 10.83 11.45 14.85; Si24 11.65 5.86 13.77; Si28 11.61 9.68 13.50; Ge145 10.34 9.00 15.77", "saddle 3": "Si11 8.09 7.72 15.23; Si12 12.56 8.44 15.44; Si16 11.06 11.69 15.08; Si24 11.53 5.80 13.73; Si28 11.66 9.86 13.66; Ge145 10.47 7.71 15.06", "saddle 4": "Si11 8.52 7.84 14.83; Si12 12.25 9.82 15.82; Si16 10.92 11.56 14.92; Si24 11.60 5.87 13.79; Si28 11.68 9.77 13.47; Ge145 10.96 7.92 15.01", "saddle 5": "Si11 8.51 7.85 14.83; Si12 12.25 9.83 15.82; Si16 10.93 11.58 14.91; Si24 11.61 5.91 13.79; Si28 11.68 9.78 13.47; Ge145 10.95 7.94 15.03", "the path's end": "Si11 8.45 7.81 14.79; Si12 12.22 9.82 15.82; Si16 10.92 11.59 14.90; Si24 11.62 5.97 13.78; Si28 11.67 9.79 13.47; Ge145 10.87 7.96 15.03"}, "notes_on_the_results": {"doubts": ["In at least one state a bare dimer is flat, with opposed spins, where the clean face's are buckled. ", "The program warned of the lowest product in HSE06-D3(BJ) (dispersion reference change).", "Another proposed path, which might be lower, came to nothing in DFT. The saddles that were found don't join the two ends."]}, "run_times": ["relaxations with the learned potential PET-MAD and D3(BJ), 5 runs (145 atoms): 57 to 357 s each on 8 vCPUs (AMD EPYC, Intel Xeon).", "r²SCAN+rVV10 relaxation in our DFT code, with the learned potential PET-MAD choosing the steps, 8 runs (145 atoms): 63 to 493 s each on 16 vCPUs (AMD EPYC, AMD EPYC 9755, Intel Xeon).", "r²SCAN+rVV10 single point in our DFT code, with a search for lower electronic states, 37 runs (145 atoms): 133 to 672 s each on 16 vCPUs (AMD EPYC, AMD EPYC 9755, Intel Xeon).", "search for the step's paths with the learned potential PET-MAD and D3(BJ) (145 atoms): 5,172 s on 16 vCPUs (Intel Xeon).", "r²SCAN+rVV10 search for saddles and their ends in our DFT code, with the learned potential PET-MAD choosing the steps, 7 runs (145 atoms): 6,328 to 29,812 s each on 16 vCPUs (AMD EPYC, Intel Xeon).", "rev-vdW-DF2 single point in our DFT code, with a search for lower electronic states, 2 runs (145 atoms): 65 to 107 s each on 16 vCPUs (AMD EPYC, Intel Xeon).", "RPBE single point in our DFT code, with a search for lower electronic states, 2 runs (145 atoms): 72 to 79 s each on 16 vCPUs (AMD EPYC).", "HSE06-D3(BJ) single point in our DFT code, with a search for lower electronic states (145 atoms): 29 s on one H100.", "HSE06-D3(BJ) single point in our DFT code, with a search for lower electronic states (145 atoms): 26 s on one H200.", "rev-vdW-DF2 single points on 6 structures in our DFT code, with a search for lower electronic states (145 atoms): 1,228 s on 16 vCPUs (AMD EPYC).", "RPBE single points on 6 structures in our DFT code, with a search for lower electronic states (145 atoms): 1,538 s on 16 vCPUs (Intel Xeon).", "HSE06-D3(BJ) single points on 6 structures in our DFT code, with a search for lower electronic states (145 atoms): 179 s on one H100.", "r²SCAN+rVV10 force constants by finite differences in our DFT code, 7 runs (145 atoms): 346 to 3,270 s each on 16 vCPUs (AMD EPYC, Intel Xeon)."]}